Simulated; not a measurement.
{"formula": "FeNi8Si2", "space_group": "Immm", "property": "orbital make-up of the electronic states", "method": {"name": "r²SCAN, with Löwdin's projections of the states", "program": "our DFT code", "known_error": "In our tests on 61 crystals, our DFT code and VASP agreed within 0.05 eV on a centre and 1 point on a share nine times in ten, but another choice of orbitals often changes a share by 10 to 60% of itself, and typically moves a centre by 0.1 eV, or by 0.3 for an early metal's d and 0.7 for a metal's p."}, "notes": ["Our DFT code projects the states on free atoms' orbitals, made orthogonal by Löwdin's method, and our own script averages over energy, so counts and shares are approximate.", "A shell's centre is the mean energy of the middle 80% of its filled states, over all its element's atoms, and its marks are the means around their 10% and 90% points. Its count includes its share of the bonds, so a formally empty shell has one too.", "Energies are from the Fermi level, and states are counted down to −12 eV, or −17 for Si 3p. A shell may have gaps between its marks, so its centre is a mean and needn't be a level. Weight in a distant band can pull a mark far out, and the centre too.", "Densities of states are of both spins, and are converged to about 5%, except beside narrow peaks and in dips. Those at the Fermi level are averaged over about 0.1 eV, so beside a steep edge they take in its tail.", "The rest of the states lies in shells that aren't named, such as most elements' outer s, or in no orbital, as between the atoms. Most metals' empty p shells aren't projected on, so their neighbours' counts and shares take in part of that weight.", "The remaining notes are on the crystal's structure and ground state.", "r²SCAN puts the magnetic metals Cr, Fe and Co too low in energy beside many of their compounds, so one that has been made can seem unstable, most of all where that element is among its competing phases.", "r²SCAN can give a metal moments that are too large, or that the real one lacks, and can choose the wrong order."], "structure": {"cell": {"a": 3.639, "b": 6.256, "c": 10.575}, "sites": [["Fe", "2a", 0, 0, 0], ["Ni", "4h", 0, 0.1995, 0.5], ["Ni", "4j", 0.5, 0, 0.1481], ["Ni", "8l", 0, 0.2796, 0.1615], ["Si", "4i", 0, 0, 0.3094]], "relaxed_in": "r²SCAN", "starting_structure": "a calculated one from the Alexandria database"}, "values": {"filled_shells": {"Fe 3d": {"electrons_per_atom": 6.5, "centre_eV": -3.62, "lower_mark_eV": -5.2, "upper_mark_eV": -1.2}, "Ni 3d": {"electrons_per_atom": 8.9, "centre_eV": -2.13, "lower_mark_eV": -4.2, "upper_mark_eV": -0.7}, "Si 3p": {"electrons_per_atom": 3.2, "centre_eV": -4.84, "lower_mark_eV": -7.0, "upper_mark_eV": -1.7}}, "states_at_the_fermi_level_per_eV_per_atom": 0.53, "mean_states_per_eV_per_atom_in_ranges_from_the_fermi_level": {"−1.5 to 0 eV": 1.65, "−0.3 to 0 eV": 0.69, "0 to 0.3 eV": 0.39, "0 to 1.5 eV": 0.54}, "shares_at_the_fermi_level_percent": {"Ni 3d": 77, "Si 3p": 6, "Fe 3d": 5, "the rest": 11}, "states_at_the_fermi_level_per_eV_per_atom_of_its_element": {"Fe 3d": 0.29, "Ni 3d": 0.57, "Si 3p": 0.19}}, "ground_state": {"method": "r²SCAN", "program": "our DFT code", "energy_above_hull_meV_per_atom": 56, "magnetic_order": "antiferromagnetic"}, "notes_on_the_results": {"notes": ["Within 1.5 eV of the Fermi level the density of states, per eV and atom and averaged over about 0.1 eV, is highest (2.59) at −1.45 eV. Within 1.5 eV of the Fermi level it is lowest (0.34) at +0.25 eV."]}, "run_times": {"this_property": ["Our DFT code, r²SCAN single point with density of states (22 atoms, 240 k-points, 1,386-point k-mesh for the density of states, spin-polarised): 3.7 min on 16 vCPUs (AMD EPYC)."]}}